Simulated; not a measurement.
{"material": "amorphous Si₀.₆Zn₀.₄O₁.₆ on GaN", "family": "amorphous insulators on GaN and silicon carbide", "design": {"channel": "GaN", "host": "Si", "guest": "Zn", "share": 0.4, "nitrogen": 0}, "what": "one cell of amorphous Si₀.₆Zn₀.₄O₁.₆", "formula": "Zn19O75Si28", "method": "Quenched from the melt with the learned potential PET-MAD, which also gave the vibrations, and relaxed with its cell in r²SCAN (our DFT code). The gap with vibrations is from one snapshot, so its difference from the gap at rest is noisy. A gap is at Γ. It passes over one filled level for every 20 anions, and up to as many empty ones that are spread over fewer than ten atoms. The optical permittivity is from r²SCAN in VASP.", "check_against_measurements": {"summary": "Barriers for holes were compared with 18 photoemission values from three groups, mostly of simple oxides on GaN. A change of insulator within one group's values was 0.63 eV off, against 1.03 eV for predicting no change, but among the metal oxides alone it was hardly better than predicting no change. Barriers for electrons failed the same check (1.6 eV off, no better than no change), and oxynitrides, the interface's own dipole and the other properties are unchecked.", "properties": {"barrier for holes": {"bar": "missed, with an error in a change of 0.63 eV, where 0.5 was allowed and predicting no change gives 1.03", "least_change_taken_as_resolved": "0.65 eV"}}, "failed": {"barrier for electrons": "an error in a change of 1.63 eV, against a bar of 0.50 and 1.60 for predicting no change"}}, "known_limit": "Against 12 measured cases on GaN and SiC, ten of this method's conduction edges were within about 0.8 eV, as often high as low. MgO's was about 3 eV too low, and that of an oxide of Al and Ti 1.5 eV too high. So a change in the barrier for electrons between insulators was no better than predicting none.", "caveats": ["By our own rule, a cell is partly crystallised if its cations' strongest Bragg peak is over half a perfect crystal's. Glassy ones have 0.15 to 0.4 of it, and some lie between.", "The hybrid's gaps of these glasses can miss those of real films by about 2 eV either way. Silica's is 9.9 eV against a measured 8.9 (Afanas'ev and Stesmans, 2000), and MgO's barriers on GaN are 2.3 eV for holes and 0.1 for electrons, against a measured 1.2 and 2.8 (Supardan and colleagues, 2019)."], "quench_ps": 14.7, "partly_crystallised": false, "density_g_cm3": 2.89, "optical_permittivity_zz": 2.36, "gap_ev": {"r2scan": 3.486, "hse06": 4.752, "dielectric_dependent_pbe0": 7.268, "dielectric_dependent_pbe0_with_vibrations": 7.044}, "cations": {"Si": {"anions_around": 4.0, "median_bond_angstrom": 1.623}, "Zn": {"anions_around": 3.737, "median_bond_angstrom": 1.952}}, "largest_force_left_ev_angstrom": 0.055, "structure_from_learned_potential": {"lattice_angstrom": [[12.321, 0.0, 0.0], [0.0, 12.321, 0.0], [0.0, 0.0, 12.321]], "sites_fractional": [["Si", 0.4166, 0.6723, 0.0917], ["Si", 0.9183, 0.4672, 0.1033], ["O", 0.9641, 0.0012, 0.6074], ["Si", 0.5757, 0.2047, 0.4149], ["O", 0.9841, 0.2521, 0.2539], ["O", 0.6664, 0.2535, 0.7771], ["O", 0.111, 0.7763, 0.4756], ["Zn", 0.1881, 0.7385, 0.8239], ["Zn", 0.0899, 0.9395, 0.733], ["O", 0.0109, 0.138, 0.0675], ["Zn", 0.3153, 0.3712, 0.6824], ["O", 0.8604, 0.2121, 0.8629], ["Si", 0.2286, 0.8171, 0.4382], ["O", 0.2572, 0.4055, 0.818], ["O", 0.8361, 0.0137, 0.0693], ["O", 0.6178, 0.3276, 0.4061], ["Si", 0.0934, 0.4481, 0.5228], ["Zn", 0.9304, 0.737, 0.7182], ["O", 0.9105, 0.6074, 0.7895], ["Zn", 0.4677, 0.1004, 0.0999], ["O", 0.8352, 0.8663, 0.6975], ["O", 0.2068, 0.3975, 0.5591], ["O", 0.0636, 0.1789, 0.4272], ["O", 0.2778, 0.7503, 0.337], ["Zn", 0.3376, 0.4143, 0.4582], ["Zn", 0.2838, 0.5146, 0.9434], ["O", 0.043, 0.3931, 0.8471], ["O", 0.7089, 0.6526, 0.1723], ["Si", 0.6643, 0.7186, 0.0677], ["O", 0.8688, 0.2569, 0.4422], ["O", 0.217, 0.9116, 0.1927], ["Si", 0.187, 0.9974, 0.2858], ["Si", 0.0306, 0.2513, 0.1266], ["O", 0.3001, 0.2993, 0.3575], ["O", 0.0619, 0.0224, 0.273], ["Si", 0.0731, 0.5387, 0.2972], ["O", 0.3523, 0.1941, 0.0894], ["O", 0.4146, 0.5849, 0.997], ["Si", 0.155, 0.327, 0.848], ["Zn", 0.8947, 0.3647, 0.8904], ["O", 0.5892, 0.5149, 0.5107], ["O", 0.2911, 0.0745, 0.8356], ["O", 0.4761, 0.1802, 0.3271], ["Si", 0.4196, 0.1246, 0.5803], ["O", 0.7201, 0.9706, 0.2423], ["Si", 0.6912, 0.5217, 0.1992], ["O", 0.3987, 0.622, 0.2135], ["Zn", 0.794, 0.5843, 0.8872], ["O", 0.9873, 0.3871, 0.5663], ["O", 0.784, 0.076, 0.7188], ["O", 0.0772, 0.7909, 0.7333], ["O", 0.008, 0.6315, 0.3621], ["O", 0.8713, 0.0864, 0.3244], ["Si", 0.3049, 0.892, 0.0991], ["O", 0.3363, 0.1227, 0.4769], ["Si", 0.7164, 0.9744, 0.1113], ["O", 0.6116, 0.0414, 0.0685], ["O", 0.155, 0.2287, 0.757], ["O", 0.7659, 0.9375, 0.4472], ["Si", 0.2659, 0.2857, 0.0645], ["Si", 0.8823, 0.988, 0.7137], ["Si", 0.3276, 0.9538, 0.8781], ["O", 0.7792, 0.4269, 0.5147], ["Si", 0.3058, 0.626, 0.3041], ["O", 0.173, 0.6126, 0.9007], ["Zn", 0.8481, 0.8562, 0.5367], ["Si", 0.5217, 0.4936, 0.6229], ["O", 0.1583, 0.284, 0.1579], ["O", 0.531, 0.741, 0.0846], ["O", 0.1844, 0.0454, 0.6543], ["O", 0.9592, 0.3435, 0.0652], ["O", 0.5418, 0.3702, 0.909], ["O", 0.1946, 0.5704, 0.2606], ["O", 0.3149, 0.798, 0.5369], ["O", 0.0081, 0.5009, 0.1934], ["O", 0.3435, 0.567, 0.4166], ["O", 0.8411, 0.2711, 0.6559], ["O", 0.4299, 0.4026, 0.5862], ["O", 0.2123, 0.943, 0.4055], ["O", 0.0894, 0.4351, 0.3845], ["O", 0.4414, 0.0089, 0.6294], ["Si", 0.7538, 0.0248, 0.3567], ["O", 0.2814, 0.8655, 0.7878], ["Zn", 0.3471, 0.8973, 0.6513], ["Zn", 0.147, 0.2886, 0.326], ["Zn", 0.0318, 0.5596, 0.8709], ["O", 0.4181, 0.9503, 0.1283], ["O", 0.7535, 0.428, 0.8649], ["Zn", 0.5288, 0.8992, 0.0184], ["Zn", 0.0789, 0.0825, 0.5436], ["O", 0.0853, 0.5767, 0.5489], ["O", 0.5275, 0.1858, 0.5367], ["O", 0.9187, 0.7196, 0.5445], ["O", 0.5824, 0.4754, 0.1516], ["O", 0.32, 0.4034, 0.0547], ["O", 0.6964, 0.8499, 0.067], ["O", 0.345, 0.1982, 0.6688], ["O", 0.6703, 0.1209, 0.3873], ["O", 0.8001, 0.4583, 0.1551], ["Si", 0.7844, 0.203, 0.7546], ["Si", 0.6724, 0.4443, 0.4385], ["O", 0.5987, 0.4481, 0.717], ["O", 0.454, 0.9417, 0.8942], ["Zn", 0.4915, 0.4412, 0.0333], ["O", 0.4584, 0.6037, 0.6544], ["Si", 0.8674, 0.337, 0.5474], ["O", 0.7014, 0.5105, 0.3311], ["Si", 0.0255, 0.6775, 0.4858], ["Si", 0.3471, 0.1755, 0.3575], ["Zn", 0.9183, 0.0898, 0.9438], ["Si", 0.6371, 0.3768, 0.8237], ["O", 0.6884, 0.6664, 0.9546], ["O", 0.9222, 0.5343, 0.9935], ["O", 0.9626, 0.0013, 0.8197], ["O", 0.1828, 0.2658, 0.9615], ["O", 0.2663, 0.1045, 0.2816], ["Si", 0.2439, 0.1357, 0.7318], ["Zn", 0.38, 0.6567, 0.5417], ["O", 0.322, 0.7629, 0.0794], ["Zn", 0.9514, 0.0271, 0.1724], ["Si", 0.9465, 0.1877, 0.3644], ["O", 0.2528, 0.9358, 0.9859]]}, "structure_after_r2scan": {"lattice_angstrom": [[12.062, 0.096, -0.051], [0.096, 12.444, -0.023], [-0.051, -0.023, 12.36]], "sites_fractional": [["Si", 0.4186, 0.674, 0.0913], ["Si", 0.9201, 0.4659, 0.1041], ["O", 0.9571, 0.0023, 0.5988], ["Si", 0.5824, 0.2035, 0.4337], ["O", 0.9878, 0.2567, 0.2506], ["O", 0.6682, 0.2599, 0.7734], ["O", 0.1055, 0.7768, 0.4647], ["Zn", 0.1722, 0.7301, 0.8105], ["Zn", 0.0918, 0.9333, 0.7303], ["O", 0.0115, 0.1392, 0.064], ["Zn", 0.3178, 0.3679, 0.683], ["O", 0.8639, 0.2091, 0.859], ["Si", 0.2276, 0.8178, 0.4388], ["O", 0.2577, 0.4052, 0.8169], ["O", 0.8391, 0.0099, 0.0672], ["O", 0.6192, 0.3266, 0.4243], ["Si", 0.0976, 0.4519, 0.5211], ["Zn", 0.9173, 0.7342, 0.7088], ["O", 0.9037, 0.6111, 0.7898], ["Zn", 0.471, 0.0927, 0.0815], ["O", 0.8268, 0.8697, 0.6866], ["O", 0.2138, 0.4019, 0.558], ["O", 0.0677, 0.1825, 0.4264], ["O", 0.2866, 0.7513, 0.3422], ["Zn", 0.3459, 0.4136, 0.4574], ["Zn", 0.2861, 0.5156, 0.9409], ["O", 0.0402, 0.3967, 0.8488], ["O", 0.7015, 0.6401, 0.1785], ["Si", 0.6718, 0.7202, 0.08], ["O", 0.8725, 0.2686, 0.4369], ["O", 0.2204, 0.9096, 0.1983], ["Si", 0.1934, 0.9994, 0.2884], ["Si", 0.0335, 0.2508, 0.1234], ["O", 0.3064, 0.2983, 0.3574], ["O", 0.068, 0.0332, 0.2705], ["Si", 0.0753, 0.5396, 0.2965], ["O", 0.3614, 0.1955, 0.0825], ["O", 0.418, 0.5845, 0.9994], ["Si", 0.154, 0.329, 0.8465], ["Zn", 0.8942, 0.3583, 0.8947], ["O", 0.5878, 0.5192, 0.5169], ["O", 0.2784, 0.0736, 0.84], ["O", 0.4864, 0.1766, 0.342], ["Si", 0.4187, 0.1232, 0.5886], ["O", 0.7009, 0.0136, 0.2335], ["Si", 0.6891, 0.5114, 0.2051], ["O", 0.4047, 0.6264, 0.2135], ["Zn", 0.7905, 0.5834, 0.8916], ["O", 0.9934, 0.3899, 0.5681], ["O", 0.7791, 0.0783, 0.715], ["O", 0.068, 0.7866, 0.7153], ["O", 0.0017, 0.6289, 0.3584], ["O", 0.8733, 0.0955, 0.3208], ["Si", 0.3013, 0.8911, 0.0981], ["O", 0.3349, 0.1283, 0.484], ["Si", 0.7173, 0.9727, 0.11], ["O", 0.6117, 0.0206, 0.0417], ["O", 0.1484, 0.232, 0.7559], ["O", 0.781, 0.9245, 0.4115], ["Si", 0.2697, 0.2853, 0.0608], ["Si", 0.878, 0.9882, 0.7064], ["Si", 0.3108, 0.9513, 0.878], ["O", 0.7816, 0.4318, 0.5248], ["Si", 0.3119, 0.6282, 0.3056], ["O", 0.1718, 0.6129, 0.8975], ["Zn", 0.8451, 0.861, 0.5281], ["Si", 0.5197, 0.495, 0.6281], ["O", 0.1641, 0.2806, 0.155], ["O", 0.5337, 0.7449, 0.0828], ["O", 0.1796, 0.0477, 0.6538], ["O", 0.9608, 0.3439, 0.0616], ["O", 0.5385, 0.3688, 0.9103], ["O", 0.197, 0.5769, 0.2619], ["O", 0.3085, 0.797, 0.5435], ["O", 0.0152, 0.4958, 0.1916], ["O", 0.3501, 0.5653, 0.4156], ["O", 0.847, 0.2669, 0.6516], ["O", 0.4357, 0.3986, 0.5893], ["O", 0.2135, 0.9437, 0.4082], ["O", 0.0943, 0.4375, 0.3837], ["O", 0.4391, 0.0061, 0.6326], ["Si", 0.7563, 0.0329, 0.3513], ["O", 0.2575, 0.8709, 0.7847], ["Zn", 0.3417, 0.8986, 0.655], ["Zn", 0.1512, 0.2906, 0.3242], ["Zn", 0.0266, 0.56, 0.8722], ["O", 0.417, 0.9502, 0.1193], ["O", 0.7527, 0.4284, 0.8738], ["Zn", 0.5225, 0.8891, 0.007], ["Zn", 0.0744, 0.0831, 0.5402], ["O", 0.0871, 0.5801, 0.544], ["O", 0.53, 0.1837, 0.5527], ["O", 0.9111, 0.7191, 0.538], ["O", 0.5809, 0.4596, 0.1582], ["O", 0.3201, 0.4037, 0.0536], ["O", 0.7147, 0.8421, 0.1052], ["O", 0.3439, 0.1955, 0.678], ["O", 0.6831, 0.1204, 0.4169], ["O", 0.8028, 0.4526, 0.1605], ["Si", 0.7863, 0.2037, 0.7501], ["Si", 0.6722, 0.4446, 0.4479], ["O", 0.6, 0.4559, 0.7242], ["O", 0.4395, 0.928, 0.8855], ["Zn", 0.4893, 0.4352, 0.0381], ["O", 0.4472, 0.6001, 0.6596], ["Si", 0.8724, 0.3393, 0.548], ["O", 0.6995, 0.5021, 0.3365], ["Si", 0.0213, 0.6784, 0.4805], ["Si", 0.3538, 0.1746, 0.3638], ["Zn", 0.9191, 0.0847, 0.9399], ["Si", 0.6361, 0.3788, 0.8266], ["O", 0.7009, 0.6822, 0.9626], ["O", 0.9206, 0.5376, 0.9986], ["O", 0.9609, 0.9973, 0.8127], ["O", 0.1839, 0.2669, 0.9586], ["O", 0.2788, 0.1006, 0.2847], ["Si", 0.2368, 0.1359, 0.734], ["Zn", 0.3742, 0.6555, 0.5428], ["O", 0.3205, 0.7634, 0.0769], ["Zn", 0.9552, 0.0302, 0.1699], ["Si", 0.9494, 0.1944, 0.361], ["O", 0.2403, 0.9348, 0.9883]]}, "run_times": ["r²SCAN and HSE06 on the channel's crystal in our DFT code (4 atoms): 11 s on 16 vCPUs (Intel Xeon).", "melt, quench and vibrations of the glass with PET-MAD, 6 runs (122 atoms): 2,697 to 2,878 s each on 4 vCPUs (AMD EPYC).", "r²SCAN relaxation of the glass in our DFT code, 6 runs (122 atoms): 126 to 571 s each on 16 vCPUs (AMD EPYC).", "levels of the glass in our DFT code, once with HSE06 and twice with dielectric-dependent PBE0, 6 runs (122 atoms): 327 to 567 s each on 16 vCPUs (AMD EPYC, Intel Xeon).", "melt and quench of the insulator on the channel with PET-MAD, 10 runs (307 atoms): 1,372 to 2,188 s each on 16 vCPUs (AMD EPYC, Intel Xeon).", "r²SCAN relaxation of the stack in our DFT code, 10 runs (397 atoms): 341 to 829 s each on 16 vCPUs (AMD EPYC, Intel Xeon)."]}